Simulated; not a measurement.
{"property": "capture of carriers at a defect's level", "host": "β-Ga₂O₃", "formula": "Ga2O3", "space_group": "C2/m", "defect": "Al on a site of Ga next to an interstitial Ga", "symbol": "Al_Ga–Ga_i", "level": "(+3/+2)", "lies_on": "site 1 of Ga's 2 kinds (4 O at a mean 1.84 Å in the crystal)", "method": "Every value is calculated by DFT, and not measured, in our plane-wave PAW DFT code. Each is under its method's name: the screened hybrid HSE06; DD-r²SCAN, which is r²SCAN with a share of 1/ε∞ = 0.265 of unscreened exact exchange; the middle-range hybrid HISS; or plain r²SCAN, whose gap is too narrow. The cell has 170 sites, on r²SCAN's lattice, with one mean-value k-point and smooth cutoffs centred on 510 eV (HSE06 and HISS) and 540 eV (DD-r²SCAN and r²SCAN). Each charge's start came from a search of many sites, shapes and spins in r²SCAN and HSE06, on an earlier build. HSE06 relaxed those starts. To find two states that a downhill path joins, one charge's structure is then given the other charge and relaxed. Each method relaxed both states at those spins, and followed each along the line through the minima, with closed shells kept unpolarised. Lower electronic states were searched for at both minima's structures, and not at the other points. The points take a looser SCF tolerance than the default, which moved a test's energy by under 0.2 meV. Where the carrier leaves its orbital on the defect, the difference of the two curves is extended as a straight line. Levels have Kumagai and Oba's correction (Phys. Rev. B 89, 195205), and count from that method's own band edges. The ions beyond the cell are added, as a second vibration that a point charge displaces, to the relaxation energies, Huang–Rhys factors, light, barriers and cross-sections. Cross-sections follow Alkauskas, Yan and Van de Walle (Phys. Rev. B 90, 075202), on each method's anharmonic curves. All take HSE06's electron–phonon coupling with the bands within 26 meV of the edge, uncorrected for the cell's charge, and a point charge's Sommerfeld factor at HSE06's harmonic mean mass. That analysis is by our own code. There is no spin–orbit coupling, dispersion term, vibrational entropy or narrowing of the gap by vibrations.", "lab_check": {"result": "This kind missed most of the marks that were set before it was compared with measurements. Only its levels passed. The figures are HSE06's, mostly for Si, Ge and GaN, and no gate oxide or silicon nitride was checked.", "levels": "Passed in HSE06 and DD-r²SCAN, and missed in the other two. 55 of 57 were found, and missed by 0.13 eV on average (10% of the gap), and by up to 0.67. DD-r²SCAN's missed by 0.13, HISS's by 0.18 and r²SCAN's by 0.28. Differences within a host missed by 0.14 eV, which is 90% of their mean size, though those over 0.2 eV had the right sign in 93% of pairs. The only three in oxides (Ga₂O₃ and ZnO) were all about 0.4 eV too shallow (34 to 71% of their depth). HSE06's gaps of GaN and AlN are 8% too narrow, and the other hybrids' 5 to 16% too wide. Oxides' gaps may be further off.", "relaxation_energies": "Missed. 20 were too large by 0.17 eV on average (53% of the measured mean), as an offset and not a factor, and the other hybrids' were larger still. In GaN about 0.07 eV of that comes from how the measured ones are defined. Changes within a host were good to 28%, and those over 0.1 eV had the right sign in 96% of pairs. Ten phonon energies were 37% too low, largely as they leave out the ions beyond the cell.", "light": "Missed. All 16 energies were too low, by 0.45 eV on average (17%; DD-r²SCAN's missed by 12% and HISS's by 11%) and by up to 1.3 in ZnO, though changes over 0.2 eV within a host all had the right sign. Ten widths in GaN were within 11% on average, but their order was unreliable.", "cross_sections": "Missed badly. 30 of 44 got a value. The 16 that release under three times their relaxation energy were off by a median factor of 10, and by up to 10⁵. The other 14 were off by a median factor of about 6,000, and by up to 10¹⁰ or more, nearly all too low, as were all 7 at attractive centres.", "barriers": "Missed. The cross-sections' own had a value for only 11, which missed by 0.02 eV on average, or as much as their size. Of the 16 classical barriers on the curves, 8 were under 0.1 eV, and the rest were 0.12 to 2.3 eV. So a high barrier or a small cross-section here doesn't show that the real capture is slow."}, "known_error": "A random sample, of 69 levels of 25 defects, was repeated in HSE06 in a cell about twice as large, at one k-point. In gaps over 2 eV the levels moved by 0.3% of the gap on average, the relaxation energies by 1.5% of their mean and the barriers by 5% of theirs. In narrower gaps those were 1.3%, 7% and 27%, the last mostly in a few cases. Cross-sections typically moved under twofold, but at worst by over 10⁵ (in Ge). By the later, fuller set of those repeats, about one in nine distances between the minima, and one in seven Huang–Rhys factors, moved by 10% or more. Searching 26 crossings in all coordinates changed their barriers by about 20% of their mean, and lowered 5 by over 0.1 eV. In a small cell, VASP's HSE06 repeated 172 sums of the two relaxation energies to 0.3% of their mean in the wider gaps, and to 0.5% in the narrower. In one more it ended in another electronic state, and was 55% higher. A barrier that rests on an extended curve is rough. Searching 61 defects again, with three times the random moves, found a lower state at 7 of their 183 stable charges (4%).", "definitions": "Q is the mass-weighted distance along the straight line from the higher charge's minimum (x = 0) to the lower's (x = 1). A charge's relaxation energy is its energy at the other's structure above its own minimum. Its phonon energy is from the cell's curvature along Q about that minimum, and its Huang–Rhys factor counts the phonons in its relaxation. A barrier on the curves is the least classical energy at which the two states meet, with the carrier at its band's edge. Tunnelling or a crossing off the line can make a real activation energy far lower, and a repulsive centre's field adds to it. Marcus's is (released − λ)²/4λ, for the mean relaxation energy λ, where the two are within twofold. A capture is inverted if it releases more than the final charge's relaxation energy. Light's energies are vertical ones, between the level and that band's edge. They're given where they lie in the gap and both charges keep the carrier on the defect, and don't show that it glows. A width is at half height, for a Gaussian. It takes one vibration along the line for all those in the cell, and so is narrower than they would give wherever soft and stiff ones both take part. A cross-section is for direct capture by many phonons alone, into one final structure, and is the coefficient over √(3kT/m), with the density-of-states mass. It leaves out capture through excited or hydrogen-like states, other vibrations, Auger capture and light, so a real one can be far larger. The carrier is taken to be in its band, though many oxides trap holes by themselves. A host's atom between the sites, with an empty site beside it, has sometimes just swung aside by about 1 Å, with its bonds whole. A small v is a vacancy.", "notes_with_values_in_HSE06_unless_they_name_another_method": ["In this host HSE06 traps a hole with no defect, about 0.24 eV from its band's edge. So a defect binds one only by as much as its level is deeper than that.", "Some of these results are doubtful; see the notes after them."], "band_gap_eV": {"HSE06": 4.21, "DD-r²SCAN": 5.54, "HISS": 5.39, "r²SCAN": 3.02}, "level_above_valence_band_eV": {"HSE06": 3.63, "DD-r²SCAN": 4.36, "HISS": 4.41, "r²SCAN": 2.66}, "distance_between_the_minima_u½Å": {"HSE06": 3.02, "DD-r²SCAN": 3.12, "HISS": 3.16, "r²SCAN": 2.96}, "longest_move_of_an_atom_Å": {"HSE06": 0.21, "DD-r²SCAN": 0.22, "HISS": 0.22, "r²SCAN": 0.2}, "part_of_each_relaxation_energy_from_ions_beyond_the_cell_eV": 0.3, "states": [{"charge": 3, "net_spin_μB": 0, "structure_in_HSE06": "One Ga lies between the sites, with 4 O at 1.81 to 1.89 Å and 1 Ga at 2.58 Å. One Al lies on a 4-fold site of Ga, with 4 O at 1.73 to 1.79 Å. One Ga lies between the sites, with 4 O at 1.77 to 1.97 Å. A 6-fold site of Ga is empty, 1.62 Å from the Ga, 3.46 Å from the Al and 1.26 Å from the Ga.", "relaxation_energy_eV": {"HSE06": 1.6, "DD-r²SCAN": 1.78, "HISS": 1.85, "r²SCAN": 1.43}, "phonon_energy_meV": {"HSE06": 34, "DD-r²SCAN": 35, "HISS": 36, "r²SCAN": 33}, "Huang_Rhys_factor": {"HSE06": 42.0, "DD-r²SCAN": 46.0, "HISS": 47.0, "r²SCAN": 38.0}}, {"charge": 2, "net_spin_μB": 1, "structure_in_HSE06": "One Ga lies between the sites, with 4 O at 1.86 to 2.00 Å and 1 Ga at 2.49 Å. One Al lies on a 4-fold site of Ga, with 4 O at 1.74 to 1.78 Å. One Ga lies between the sites, with 4 O at 1.82 to 2.13 Å and 1 Ga at 2.49 Å. A 6-fold site of Ga is empty, 1.42 Å from the Ga, 3.47 Å from the Al and 1.07 Å from the Ga.", "relaxation_is_a_rough_one_from_an_extended_curve_in": "HSE06, DD-r²SCAN, HISS and r²SCAN", "relaxation_energy_eV": {"HSE06": 1.48, "DD-r²SCAN": 1.5, "HISS": 1.63, "r²SCAN": 1.22}, "phonon_energy_meV": {"HSE06": 35, "DD-r²SCAN": 38, "HISS": 39, "r²SCAN": 30}, "Huang_Rhys_factor": {"HSE06": 38.0, "DD-r²SCAN": 35.0, "HISS": 38.0, "r²SCAN": 34.0}}], "electron_capture": {"reaction": "Al_Ga–Ga_i(+3) + e⁻ → Al_Ga–Ga_i(+2)", "centre": "attractive", "energy_released_eV": {"HSE06": 0.58, "DD-r²SCAN": 1.18, "HISS": 0.98, "r²SCAN": 0.37}, "barrier_rests_on_an_extended_curve_in": "HSE06, DD-r²SCAN, HISS and r²SCAN", "barrier_on_the_curves_eV": {"DD-r²SCAN": 0.02, "HISS": 0.07}, "Marcus's_barrier_eV": {"HSE06": 0.15, "DD-r²SCAN": 0.03, "HISS": 0.08, "r²SCAN": 0.17}, "absorbed_light_that_frees_the_carrier_eV": {"HSE06": 2.18, "DD-r²SCAN": 2.96, "HISS": 2.84, "r²SCAN": 1.8}, "doubts_on_the_cross_section": "A value over 1.6e-13 cm² passes what s-wave scattering allows at 300 K, so it only shows that the capture is very fast.", "direct_multiphonon_cross_section_at_300_K_cm²": {"HSE06": 1.2e-13, "DD-r²SCAN": 1.3e-11, "HISS": 2e-12, "r²SCAN": 7.7e-14}, "its_range_among_the_hybrids_in_decades": 2.0, "in_HSE06": {"coupling_eV_per_u½Å": 0.34, "coupling_taken_at": "Al_Ga–Ga_i(+2)", "Sommerfeld_factor_at_300_K": 23.0, "coefficient_at_300_K_cm³_per_s": 2.8e-06, "cross_section_cm²": {"150 K": 2.8e-14, "450 K": 2.6e-13}, "its_activation_energy_near_300_K_eV": 0.05}}, "hole_capture": {"reaction": "Al_Ga–Ga_i(+2) + h⁺ → Al_Ga–Ga_i(+3)", "centre": "repulsive", "energy_released_eV": {"HSE06": 3.63, "DD-r²SCAN": 4.36, "HISS": 4.41, "r²SCAN": 2.66}, "Marcus's_barrier_eV": {"HSE06": 0.71, "DD-r²SCAN": 1.13, "HISS": 1.02, "r²SCAN": 0.33}, "emitted_light_eV": {"HSE06": 2.03, "DD-r²SCAN": 2.59, "HISS": 2.55, "r²SCAN": 1.22}, "its_width_at_0_K_eV": {"HSE06": 0.62, "DD-r²SCAN": 0.64, "HISS": 0.66, "r²SCAN": 0.6}, "doubts_on_the_cross_section": "The coupling along the line is very weak, as it is where symmetry forbids it, so other vibrations, or a band just past the edge, may carry the capture. A point charge overstates the repulsion of so heavy or weakly screened a carrier.", "direct_multiphonon_cross_section_at_300_K_cm²": {"HSE06": "under 1e-24", "DD-r²SCAN": "under 1e-24", "HISS": "under 1e-24", "r²SCAN": "under 1e-24"}, "in_HSE06": {"coupling_eV_per_u½Å": 0.0015, "coupling_taken_at": "Al_Ga–Ga_i(+2)", "Sommerfeld_factor_at_300_K": 2.8e-09}}, "agreement_between_methods": {"the_level_lies": {"in the gap's upper half": "HSE06, DD-r²SCAN, HISS and r²SCAN"}, "the_lower_barrier_on_the_curves_is": {"the electron's": "HSE06, DD-r²SCAN, HISS and r²SCAN"}, "the_electron's_capture_is": {"not inverted": "HSE06, DD-r²SCAN, HISS and r²SCAN"}, "the_hole's_capture_is": {"inverted": "HSE06, DD-r²SCAN, HISS and r²SCAN"}, "range_of_λ_among_the_hybrids_as_percent_of_its_mean": 12}, "atoms_in_HSE06": {"orbital_that_takes_the_carrier": "By Löwdin's projections at x = 0.75 and one k-point, which can make like atoms differ, it has 26% on Ga2 (mostly p), 14% on Ga1 (mostly p), 7% on O6 (mostly p), 7% on O5 (mostly p), 6% on O8 (mostly p) and 6% on O7 (mostly p), and 6% on the half of the atoms that is furthest from the defect.", "bonds_and_near_distances_that_change_most_Å_from_+3_to_+2": ["Ga1–Ga2 2.889 → 2.489", "Ga2–O11 1.965 → 2.134", "O10–Ga1 1.886 → 2.004", "O7–Ga2 1.829 → 1.894", "O8–Ga2 1.832 → 1.896", "Ga3–Ga1 2.580 → 2.637"], "columns": "atom | place at x = 0, in Å from the defect's middle | move to x = 1, in Å | moments at x = 0 and 1, in μB | Bader charges likewise", "nearest_atoms": ["Ga1 | 1.20 -0.37 -0.25 | -0.15 -0.01 0.14 | 0.00 0.18 | 1.90 1.69", "Al1 | -0.22 1.17 -2.25 | 0.02 0.01 -0.01 | 0.00 0.01 | 2.56 2.56", "Ga2 | -0.96 -0.40 1.67 | 0.16 0.01 -0.12 | 0.00 0.27 | 1.93 1.59", "O1 | -1.12 2.63 -2.43 | 0.00 0.01 -0.02 | 0.00 0.00 | -1.48 -1.48", "O2 | -1.12 -0.33 -2.44 | 0.02 0.00 0.04 | 0.00 0.00 | -1.47 -1.48", "O3 | -2.10 -0.39 0.31 | -0.08 0.00 0.04 | 0.00 0.06 | -1.31 -1.33", "O4 | 1.18 1.10 -3.35 | 0.00 0.01 -0.03 | 0.00 0.00 | -1.49 -1.49", "O5 | 0.29 1.17 -0.53 | 0.10 0.12 -0.06 | 0.00 0.08 | -1.46 -1.46", "O6 | 0.29 -1.92 -0.45 | 0.12 -0.15 -0.07 | 0.00 0.08 | -1.32 -1.32", "O7 | -0.22 -1.95 2.30 | 0.01 -0.06 0.04 | 0.00 0.06 | -1.32 -1.33", "O8 | -0.23 1.17 2.27 | 0.01 0.07 0.05 | 0.00 0.07 | -1.32 -1.33", "O9 | 2.06 -0.37 1.40 | 0.07 -0.01 0.06 | 0.00 0.07 | -1.35 -1.35", "O10 | 2.74 -0.38 -1.34 | -0.09 0.00 0.01 | 0.00 0.00 | -1.35 -1.35", "O11 | -2.28 -0.39 3.13 | 0.00 0.00 -0.04 | 0.00 0.00 | -1.35 -1.35", "Ga3 | 3.71 -0.37 0.34 | -0.06 0.00 -0.04 | 0.00 0.01 | 1.96 1.95"]}, "curves_in_HSE06": {"columns": "x | Q in u½Å | the cell's energy in eV above its own minimum, of Al_Ga–Ga_i(+3) | of Al_Ga–Ga_i(+2). Brackets mark a point that the curve leaves out, as one charge's electrons are changing their state there or before it, and a dash one that wasn't obtained.", "points": ["-1.40 | -4.23 | 2.614 | (2.956)", "-1.04 | -3.13 | 1.409 | (1.758)", "-0.68 | -2.07 | 0.604 | (0.955)", "-0.33 | -1.00 | 0.140 | (0.480)", "0.00 | 0.00 | 0.000 | (0.296)", "0.25 | 0.76 | 0.080 | (0.267)", "0.50 | 1.51 | 0.322 | (0.203)", "0.75 | 2.27 | 0.728 | 0.070", "1.00 | 3.02 | 1.304 | 0.000", "1.38 | 4.16 | 2.502 | 0.219", "1.61 | 4.86 | 3.467 | 0.619", "1.89 | 5.71 | 4.868 | 1.422", "2.17 | 6.56 | 6.557 | 2.631"]}, "host_crystal": {"primitive_cell_Å": ["0.0000 3.0398 0.0000", "-1.3888 0.0000 5.6410", "6.1283 -1.5199 0.0022"], "supercell_matrix": [[-2, -2, -1], [-4, 1, 0], [1, -1, -2]], "nearest_image_Å": 12.6, "means_over_directions_in_r²SCAN": {"optical_permittivity": 3.78, "static_permittivity": 11.0, "mean_longitudinal_optical_phonon_meV": 80}, "masses_of_one_band_and_valley_in_HSE06": {"electron": {"density_of_states": 0.27, "harmonic_mean": 0.27}, "hole": {"density_of_states": 3.7, "harmonic_mean": 3.6}}}, "notes_on_the_results": {"notes_with_values_in_HSE06_unless_they_name_another_method": ["This Al_Ga–Ga_i(+3) lies 0.16 eV above the lowest that was found at that charge, and so is metastable. The level between the two charges' lowest states is at 3.79 eV from the valence band's edge.", "Al_Ga–Ga_i(+2) is never the lowest charge (a negative U), by at least 0.14 eV: +3 and +1 are equal at 3.64 eV from the valence band's edge.", "In the search for starts this pair at +2 lay above its separated parts at every Fermi level, so there it isn't bound, and would last only while they can't move."]}, "run_times": ["HSE06 relaxation and search for lower electronic states in our DFT code, 4 runs (171 atoms): 21 to 25 s each on one H100.", "HSE06 in our DFT code: both charges' relaxations, the points of both curves, and the searches for lower electronic states (171 atoms): 190 s on one H100.", "HSE06 relaxation of the perfect supercell, and band edges in the primitive cell, in our DFT code (170 atoms): 19 s on one H200.", "HSE06 electron–phonon couplings with the band edges in our DFT code (171 atoms): 112 s on one H100.", "DD-r²SCAN in our DFT code: both charges' relaxations, the points of both curves, and the searches for lower electronic states (171 atoms): 255 s on one H100.", "DD-r²SCAN relaxation of the perfect supercell, and band edges in the primitive cell, in our DFT code (170 atoms): 17 s on one H200.", "HISS in our DFT code: both charges' relaxations, the points of both curves, and the searches for lower electronic states (171 atoms): 236 s on one H100.", "HISS relaxation of the perfect supercell, and band edges in the primitive cell, in our DFT code (170 atoms): 51 s on one H200.", "r²SCAN in our DFT code: both charges' relaxations, the points of both curves, and the searches for lower electronic states (171 atoms): 1,131 s on 32 vCPUs (AMD EPYC 9755).", "r²SCAN relaxation of the perfect supercell, and band edges in the primitive cell, in our DFT code (170 atoms): 20 s on 32 vCPUs (AMD EPYC)."]}